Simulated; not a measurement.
{"material": "amorphous NbSmO₄ on Ge", "family": "amorphous insulators on silicon, germanium and other cubic channels", "design": {"channel": "Ge", "host": "Sm", "guest": "Nb", "share": 0.5, "nitrogen": 0}, "what": "one periodic stack of amorphous NbSmO₄ and Ge(001), with two interfaces", "formula": "Nb20Sm20Ge88O96", "method": "A stack is periodic, with two abrupt interfaces on Ge(001), and has no native oxide, interlayer, hydrogen or fixed charge. The insulator has just enough extra anions to take the electrons of the faces' cut bonds. The insulator was melted and quenched between the faces by the learned potential PET-MAD, with every mass set to 25 u, under restraints that keep the channel whole, its back bonds free of anions, the anions apart and the film unpolarised. Then r²SCAN relaxed it for up to about eight steps at one k-point, with the channel's inner planes held, and lined up the two sides by the potentials at their atoms. The insulator's edges are medians over 6 cells of the glass alone, which PET-MAD quenched and r²SCAN relaxed. They are from PBE0 with 1/ε∞ of exact exchange, in one snapshot of PET-MAD's zero-point and 300 K vibrations. The channel's edges are HSE06's at r²SCAN's lattice, with the valence edge raised as spin–orbit coupling raises r²SCAN's. The code is our DFT code, but for the channel's lattice and spin–orbit shift and the glass's ε∞, which are VASP's.", "check_against_measurements": {"summary": "This method failed its check, against internal photoemission from one group on 12 channels and photoemission from seven groups on silicon. Between channels, a change in the insulator's conduction edge over the channel's valence edge was 0.68 eV off (root mean square), where 0.5 was allowed and predicting no change gives 0.70. A change of insulator was 0.69 eV off for electrons, against 0.64, and 0.87 for holes, against 0.92. Without silica, both were about twice as far off as predicting no change. Against internal photoemission, the conduction edges of insulators other than silica lay 0.5 eV too low on silicon, on average, and 0.5 eV too high on germanium. Barriers for holes were 0.7 eV too high on average, and Al₂O₃'s and HfO₂'s on silicon 0.9 to 2.3 eV too high. Nine of the alloy channels weren't compared, SiGe among them. The channel's gap, which the barrier for electrons subtracts, is unchecked, as are the density, the permittivity and the bonds.", "properties": {}}, "known_limit": "Where our DFT code holds a lanthanide's 4f shell in the core, it uses pslibrary's PAW files with an added f projector. That projector was set by agreement with VASP, so a repeat in VASP isn't wholly independent.", "caveats": ["The potential feels no long-range field, and it sets where the ions near the interface end up, and so the interface's dipole. Melting eight pairs again in r²SCAN moved their mean barriers by up to 0.7 eV, and the standard errors leave that out.", "A stack has a gap if r²SCAN gives it over 0.3 eV at its one k-point. The others are averaged in, and the mean is unsound if they are the majority.", "The learned potential treated Sm as Y. DFT has Sm with its 4f shell in the core, so the edges leave out any 4f levels.", "By our own rule, a cell is partly crystallised if its cations' strongest Bragg peak is over half a perfect crystal's. Glassy ones have 0.15 to 0.4 of it, and some lie between.", "The hybrid's gaps of these glasses can miss those of real films by about 2 eV either way. Silica's is 9.9 eV against a measured 8.9 (Afanas'ev and Stesmans, 2000)."], "this_stack": {"electron_barrier_ev": 1.858, "hole_barrier_ev": 2.968, "r2scan_gap_at_one_k_point_ev": 0.623}, "mean_of_all_stacks": {"electron_barrier_ev": 1.969, "hole_barrier_ev": 2.855, "percent_with_a_gap": 100.0}, "partly_crystallised": false, "strongest_bragg_peak_of_the_cations": 0.225, "mean_atom_of_the_channel_faces": {"bonds_to_insulator_anions": 2.0, "bonds_to_insulator_cations": 0.0, "bonds_along_the_face": 0.0, "share_with_under_four_bonds": 0.062}, "largest_force_left_ev_angstrom": 0.184, "quench_ps": 13.8, "structure_from_learned_potential": {"lattice_angstrom": [[11.361, 0.0, 0.0], [0.0, 11.361, 0.0], [0.0, 0.0, 32.744]], "sites_fractional": [["Ge", 0.03, 0.0027, 0.4362], ["Ge", 0.2926, 0.304, 0.4334], ["Ge", 0.9756, 0.4718, 0.4305], ["Ge", 0.3078, 0.7594, 0.4472], ["Ge", 0.4864, 0.9835, 0.4321], ["Ge", 0.7617, 0.2564, 0.4434], ["Ge", 0.5109, 0.4963, 0.417], ["Ge", 0.7086, 0.7103, 0.4344], ["Ge", 0.1275, 0.373, 0.3888], ["Ge", 0.3812, 0.1349, 0.3929], ["Ge", 0.1451, 0.8629, 0.3938], ["Ge", 0.3711, 0.6309, 0.3875], ["Ge", 0.6451, 0.3595, 0.3866], ["Ge", 0.8763, 0.1171, 0.3959], ["Ge", 0.6217, 0.8663, 0.389], ["Ge", 0.8712, 0.6271, 0.3918], ["Ge", 0.9979, 0.2422, 0.3486], ["Ge", 0.2505, 0.0034, 0.3493], ["Ge", 0.0029, 0.7546, 0.3494], ["Ge", 0.246, 0.5028, 0.3464], ["Ge", 0.5035, 0.2504, 0.3465], ["Ge", 0.7516, 0.9983, 0.3493], ["Ge", 0.4973, 0.7516, 0.3449], ["Ge", 0.7542, 0.502, 0.3462], ["Ge", 0.125, 0.125, 0.3036], ["Ge", 0.375, 0.375, 0.3036], ["Ge", 0.125, 0.625, 0.3036], ["Ge", 0.375, 0.875, 0.3036], ["Ge", 0.625, 0.125, 0.3036], ["Ge", 0.875, 0.375, 0.3036], ["Ge", 0.625, 0.625, 0.3036], ["Ge", 0.875, 0.875, 0.3036], ["Ge", 0.0, 0.0, 0.2602], ["Ge", 0.25, 0.25, 0.2602], ["Ge", 0.0, 0.5, 0.2602], ["Ge", 0.25, 0.75, 0.2602], ["Ge", 0.5, 0.0, 0.2602], ["Ge", 0.75, 0.25, 0.2602], ["Ge", 0.5, 0.5, 0.2602], ["Ge", 0.75, 0.75, 0.2602], ["Ge", 0.125, 0.375, 0.2168], ["Ge", 0.375, 0.125, 0.2168], ["Ge", 0.125, 0.875, 0.2168], ["Ge", 0.375, 0.625, 0.2168], ["Ge", 0.625, 0.375, 0.2168], ["Ge", 0.875, 0.125, 0.2168], ["Ge", 0.625, 0.875, 0.2168], ["Ge", 0.875, 0.625, 0.2168], ["Ge", 0.0, 0.25, 0.1735], ["Ge", 0.25, 0.0, 0.1735], ["Ge", 0.0, 0.75, 0.1735], ["Ge", 0.25, 0.5, 0.1735], ["Ge", 0.5, 0.25, 0.1735], ["Ge", 0.75, 0.0, 0.1735], ["Ge", 0.5, 0.75, 0.1735], ["Ge", 0.75, 0.5, 0.1735], ["Ge", 0.125, 0.125, 0.1301], ["Ge", 0.375, 0.375, 0.1301], ["Ge", 0.125, 0.625, 0.1301], ["Ge", 0.375, 0.875, 0.1301], ["Ge", 0.625, 0.125, 0.1301], ["Ge", 0.875, 0.375, 0.1301], ["Ge", 0.625, 0.625, 0.1301], ["Ge", 0.875, 0.875, 0.1301], ["Ge", 0.0042, 0.0001, 0.0859], ["Ge", 0.2474, 0.2513, 0.0848], ["Ge", 0.9977, 0.5011, 0.0849], ["Ge", 0.2576, 0.7435, 0.0873], ["Ge", 0.5043, 0.9958, 0.0885], ["Ge", 0.7489, 0.2557, 0.0855], ["Ge", 0.5008, 0.5024, 0.0836], ["Ge", 0.7507, 0.7499, 0.0834], ["Ge", 0.1258, 0.3818, 0.0405], ["Ge", 0.3755, 0.1139, 0.047], ["Ge", 0.1359, 0.8698, 0.0466], ["Ge", 0.3776, 0.6268, 0.0386], ["Ge", 0.6306, 0.3857, 0.0386], ["Ge", 0.8822, 0.1332, 0.0446], ["Ge", 0.6294, 0.8847, 0.0415], ["Ge", 0.8745, 0.6236, 0.0382], ["Ge", 0.9865, 0.2701, 0.9974], ["Ge", 0.2788, 0.9686, 0.001], ["Ge", 0.0237, 0.7422, 0.0021], ["Ge", 0.2253, 0.5259, 0.9941], ["Ge", 0.5134, 0.2271, 0.0074], ["Ge", 0.7423, 0.0347, 0.0005], ["Ge", 0.4959, 0.7705, 0.9979], ["Ge", 0.7744, 0.4841, 0.9878], ["O", 0.2171, 0.0106, 0.9541], ["Nb", 0.0111, 0.9931, 0.679], ["O", 0.0819, 0.3289, 0.5488], ["Nb", 0.3744, 0.5116, 0.765], ["O", 0.2028, 0.4633, 0.8575], ["O", 0.4056, 0.854, 0.559], ["O", 0.3449, 0.9082, 0.4362], ["Nb", 0.2715, 0.2142, 0.701], ["Sm", 0.9245, 0.3, 0.7303], ["Nb", 0.1573, 0.6221, 0.8632], ["O", 0.0943, 0.8836, 0.6417], ["O", 0.2952, 0.6759, 0.8909], ["O", 0.7342, 0.5637, 0.7553], ["Sm", 0.543, 0.5408, 0.6144], ["O", 0.4677, 0.6232, 0.5577], ["Sm", 0.6731, 0.698, 0.9027], ["Nb", 0.6887, 0.2408, 0.6374], ["Sm", 0.2256, 0.774, 0.7784], ["O", 0.3822, 0.8663, 0.9748], ["O", 0.6751, 0.0485, 0.7629], ["O", 0.6194, 0.7464, 0.8236], ["Sm", 0.2293, 0.9632, 0.6024], ["O", 0.915, 0.0535, 0.8797], ["O", 0.8914, 0.8922, 0.6913], ["Nb", 0.6637, 0.5672, 0.8072], ["Nb", 0.6658, 0.4571, 0.711], ["O", 0.8107, 0.0233, 0.9531], ["O", 0.1228, 0.9069, 0.7432], ["O", 0.6425, 0.4075, 0.8173], ["O", 0.8785, 0.3651, 0.4501], ["Sm", 0.6631, 0.2193, 0.795], ["O", 0.1327, 0.1281, 0.5904], ["O", 0.5026, 0.6099, 0.7872], ["O", 0.5111, 0.469, 0.7295], ["Nb", 0.4443, 0.1885, 0.9093], ["O", 0.2559, 0.0478, 0.799], ["O", 0.3608, 0.3947, 0.8012], ["O", 0.9843, 0.8943, 0.4754], ["O", 0.1267, 0.6413, 0.9795], ["O", 0.8308, 0.8678, 0.7971], ["O", 0.6338, 0.8748, 0.5761], ["O", 0.952, 0.1021, 0.6454], ["Sm", 0.0286, 0.2681, 0.6169], ["Nb", 0.1075, 0.0564, 0.7665], ["O", 0.8765, 0.2421, 0.794], ["O", 0.4139, 0.1544, 0.7134], ["Sm", 0.3, 0.8897, 0.904], ["Nb", 0.3403, 0.7061, 0.5423], ["O", 0.9834, 0.4893, 0.6068], ["Sm", 0.5586, 0.0159, 0.7103], ["O", 0.2933, 0.3959, 0.719], ["O", 0.1253, 0.5904, 0.6677], ["O", 0.7274, 0.515, 0.9374], ["O", 0.5536, 0.0742, 0.9183], ["O", 0.5876, 0.7115, 0.9618], ["Nb", 0.0744, 0.827, 0.5177], ["O", 0.5238, 0.5722, 0.8695], ["O", 0.8356, 0.4256, 0.6822], ["O", 0.7616, 0.5745, 0.8533], ["O", 0.7392, 0.1937, 0.8568], ["O", 0.208, 0.7531, 0.577], ["Sm", 0.7189, 0.0175, 0.8925], ["Sm", 0.0881, 0.3694, 0.905], ["Nb", 0.5178, 0.8703, 0.6157], ["O", 0.7197, 0.3186, 0.7376], ["O", 0.7189, 0.5129, 0.5931], ["O", 0.7263, 0.7705, 0.4818], ["O", 0.2479, 0.6056, 0.7405], ["O", 0.4397, 0.3896, 0.5876], ["O", 0.1106, 0.8918, 0.8906], ["O", 0.0403, 0.5743, 0.8962], ["O", 0.0927, 0.3313, 0.6797], ["O", 0.6929, 0.1338, 0.6774], ["O", 0.8301, 0.289, 0.6141], ["O", 0.3632, 0.0588, 0.8739], ["Nb", 0.4273, 0.0119, 0.815], ["O", 0.4169, 0.7323, 0.487], ["O", 0.9066, 0.334, 0.8805], ["Sm", 0.1694, 0.1523, 0.526], ["O", 0.1801, 0.2171, 0.7556], ["O", 0.4075, 0.9927, 0.6282], ["O", 0.4183, 0.2399, 0.9637], ["O", 0.8898, 0.3797, 0.9751], ["O", 0.5771, 0.18, 0.6002], ["Nb", 0.4505, 0.7097, 0.8434], ["O", 0.5901, 0.9781, 0.8345], ["Sm", 0.7468, 0.7694, 0.6847], ["O", 0.3051, 0.2813, 0.888], ["Sm", 0.0562, 0.6977, 0.6175], ["O", 0.4024, 0.412, 0.4453], ["O", 0.6209, 0.8976, 0.6609], ["O", 0.3128, 0.2504, 0.6432], ["Sm", 0.721, 0.3915, 0.8829], ["O", 0.4924, 0.8007, 0.8882], ["O", 0.6473, 0.8255, 0.7382], ["Nb", 0.1437, 0.4785, 0.7071], ["O", 0.6065, 0.5918, 0.4451], ["O", 0.2509, 0.4596, 0.9461], ["O", 0.6405, 0.1516, 0.9904], ["O", 0.4769, 0.7201, 0.6306], ["O", 0.0258, 0.4625, 0.7443], ["O", 0.6034, 0.3708, 0.6583], ["Sm", 0.5782, 0.8386, 0.5154], ["O", 0.6702, 0.5876, 0.6716], ["Nb", 0.9261, 0.1961, 0.8465], ["Sm", 0.2659, 0.2387, 0.8229], ["O", 0.976, 0.8427, 0.9668], ["O", 0.4635, 0.1724, 0.8081], ["O", 0.7914, 0.8392, 0.8853], ["O", 0.5464, 0.9933, 0.48], ["O", 0.986, 0.1076, 0.7278], ["O", 0.3436, 0.8464, 0.8298], ["O", 0.0885, 0.727, 0.8225], ["O", 0.1065, 0.1086, 0.4636], ["O", 0.8736, 0.6745, 0.6416], ["O", 0.0879, 0.2379, 0.8517], ["Nb", 0.6776, 0.892, 0.7888], ["O", 0.3469, 0.1701, 0.5531], ["O", 0.0098, 0.0403, 0.8105], ["O", 0.2299, 0.317, 0.4849], ["O", 0.0525, 0.5145, 0.4768], ["O", 0.0464, 0.2139, 0.9515], ["O", 0.2451, 0.5427, 0.5389], ["Sm", 0.9583, 0.8697, 0.8495], ["O", 0.5337, 0.3232, 0.8951], ["O", 0.1533, 0.9571, 0.537], ["O", 0.1995, 0.7404, 0.4894], ["O", 0.31, 0.6267, 0.814], ["O", 0.185, 0.0811, 0.6862], ["Nb", 0.4158, 0.2365, 0.598], ["Sm", 0.021, 0.0059, 0.9375], ["Nb", 0.8391, 0.514, 0.6308], ["O", 0.9816, 0.7532, 0.5538], ["Sm", 0.3766, 0.4601, 0.8942], ["Nb", 0.1497, 0.4378, 0.5148], ["O", 0.4535, 0.9401, 0.7648]]}, "structure_after_r2scan": {"lattice_angstrom": [[11.361, 0.0, 0.0], [0.0, 11.361, 0.0], [0.0, 0.0, 32.744]], "sites_fractional": [["Ge", 0.0201, 0.9935, 0.4361], ["Ge", 0.2954, 0.3065, 0.4329], ["Ge", 0.9767, 0.471, 0.4306], ["Ge", 0.3118, 0.7595, 0.4469], ["Ge", 0.4837, 0.9861, 0.4328], ["Ge", 0.763, 0.2587, 0.4499], ["Ge", 0.5139, 0.4958, 0.4188], ["Ge", 0.7086, 0.7097, 0.435], ["Ge", 0.1277, 0.3731, 0.3896], ["Ge", 0.382, 0.1363, 0.3931], ["Ge", 0.1374, 0.867, 0.3901], ["Ge", 0.3717, 0.6313, 0.3871], ["Ge", 0.6493, 0.3537, 0.3878], ["Ge", 0.8682, 0.1198, 0.395], ["Ge", 0.6197, 0.8663, 0.3907], ["Ge", 0.8703, 0.6254, 0.393], ["Ge", 0.9973, 0.2406, 0.3492], ["Ge", 0.252, 0.005, 0.3489], ["Ge", 0.0009, 0.7503, 0.3486], ["Ge", 0.2454, 0.5017, 0.3464], ["Ge", 0.5043, 0.2522, 0.3464], ["Ge", 0.7495, 0.9966, 0.349], ["Ge", 0.4986, 0.7528, 0.3452], ["Ge", 0.7528, 0.4999, 0.3468], ["Ge", 0.125, 0.125, 0.3036], ["Ge", 0.375, 0.375, 0.3036], ["Ge", 0.125, 0.625, 0.3036], ["Ge", 0.375, 0.875, 0.3036], ["Ge", 0.625, 0.125, 0.3036], ["Ge", 0.875, 0.375, 0.3036], ["Ge", 0.625, 0.625, 0.3036], ["Ge", 0.875, 0.875, 0.3036], ["Ge", 0.0, 0.0, 0.2602], ["Ge", 0.25, 0.25, 0.2602], ["Ge", 0.0, 0.5, 0.2602], ["Ge", 0.25, 0.75, 0.2602], ["Ge", 0.5, 0.0, 0.2602], ["Ge", 0.75, 0.25, 0.2602], ["Ge", 0.5, 0.5, 0.2602], ["Ge", 0.75, 0.75, 0.2602], ["Ge", 0.125, 0.375, 0.2168], ["Ge", 0.375, 0.125, 0.2168], ["Ge", 0.125, 0.875, 0.2168], ["Ge", 0.375, 0.625, 0.2168], ["Ge", 0.625, 0.375, 0.2168], ["Ge", 0.875, 0.125, 0.2168], ["Ge", 0.625, 0.875, 0.2168], ["Ge", 0.875, 0.625, 0.2168], ["Ge", 0.0, 0.25, 0.1735], ["Ge", 0.25, 0.0, 0.1735], ["Ge", 0.0, 0.75, 0.1735], ["Ge", 0.25, 0.5, 0.1735], ["Ge", 0.5, 0.25, 0.1735], ["Ge", 0.75, 0.0, 0.1735], ["Ge", 0.5, 0.75, 0.1735], ["Ge", 0.75, 0.5, 0.1735], ["Ge", 0.125, 0.125, 0.1301], ["Ge", 0.375, 0.375, 0.1301], ["Ge", 0.125, 0.625, 0.1301], ["Ge", 0.375, 0.875, 0.1301], ["Ge", 0.625, 0.125, 0.1301], ["Ge", 0.875, 0.375, 0.1301], ["Ge", 0.625, 0.625, 0.1301], ["Ge", 0.875, 0.875, 0.1301], ["Ge", 0.0029, 0.0003, 0.0873], ["Ge", 0.2488, 0.2494, 0.0862], ["Ge", 0.9937, 0.5026, 0.0865], ["Ge", 0.2549, 0.7459, 0.0878], ["Ge", 0.5016, 0.9988, 0.0889], ["Ge", 0.7473, 0.2548, 0.0874], ["Ge", 0.4998, 0.5015, 0.0855], ["Ge", 0.7483, 0.7509, 0.0846], ["Ge", 0.1203, 0.377, 0.045], ["Ge", 0.376, 0.117, 0.0456], ["Ge", 0.1329, 0.8738, 0.0466], ["Ge", 0.373, 0.6219, 0.0411], ["Ge", 0.6285, 0.3821, 0.0413], ["Ge", 0.8751, 0.1288, 0.0467], ["Ge", 0.6245, 0.8841, 0.043], ["Ge", 0.8685, 0.6229, 0.0393], ["Ge", 0.9819, 0.2659, 0.0031], ["Ge", 0.281, 0.9688, 0.0013], ["Ge", 0.0177, 0.7415, 0.0052], ["Ge", 0.2127, 0.5227, 0.0006], ["Ge", 0.5136, 0.2324, 0.0066], ["Ge", 0.7329, 0.0356, 0.0027], ["Ge", 0.4923, 0.7628, 0.0026], ["Ge", 0.771, 0.4739, 0.9915], ["O", 0.2334, 0.0187, 0.9532], ["Nb", 0.0052, 0.9681, 0.6793], ["O", 0.0806, 0.3174, 0.548], ["Nb", 0.368, 0.4872, 0.7667], ["O", 0.2049, 0.4365, 0.8615], ["O", 0.4028, 0.8345, 0.5631], ["O", 0.3428, 0.9107, 0.4398], ["Nb", 0.2601, 0.1946, 0.7032], ["Sm", 0.9214, 0.2821, 0.7305], ["Nb", 0.161, 0.6, 0.8614], ["O", 0.0927, 0.8646, 0.6419], ["O", 0.2937, 0.6499, 0.8927], ["O", 0.7301, 0.5475, 0.7506], ["Sm", 0.5276, 0.5092, 0.6113], ["O", 0.4562, 0.6014, 0.5545], ["Sm", 0.6698, 0.6766, 0.9059], ["Nb", 0.6859, 0.2114, 0.6388], ["Sm", 0.2351, 0.7694, 0.7757], ["O", 0.3744, 0.8526, 0.9794], ["O", 0.6603, 0.0141, 0.7634], ["O", 0.6134, 0.7172, 0.8271], ["Sm", 0.2351, 0.9439, 0.6007], ["O", 0.9009, 0.0359, 0.8822], ["O", 0.8889, 0.8637, 0.6915], ["Nb", 0.6653, 0.5487, 0.8044], ["Nb", 0.6533, 0.4293, 0.7086], ["O", 0.7989, 0.0108, 0.9558], ["O", 0.1037, 0.8875, 0.7417], ["O", 0.634, 0.3917, 0.8146], ["O", 0.8821, 0.3638, 0.451], ["Sm", 0.6455, 0.1943, 0.7932], ["O", 0.1243, 0.1077, 0.5892], ["O", 0.4984, 0.5835, 0.7907], ["O", 0.505, 0.448, 0.7309], ["Nb", 0.4177, 0.1614, 0.913], ["O", 0.235, 0.0089, 0.7999], ["O", 0.3525, 0.3684, 0.8013], ["O", 0.9829, 0.8792, 0.4733], ["O", 0.1202, 0.6389, 0.9841], ["O", 0.8218, 0.8293, 0.7953], ["O", 0.6343, 0.8469, 0.5802], ["O", 0.945, 0.0798, 0.6467], ["Sm", 0.0252, 0.2499, 0.6174], ["Nb", 0.0887, 0.0348, 0.7669], ["O", 0.8667, 0.2256, 0.7954], ["O", 0.4013, 0.1343, 0.7158], ["Sm", 0.3077, 0.8751, 0.9055], ["Nb", 0.3359, 0.6938, 0.5397], ["O", 0.9739, 0.4673, 0.6056], ["Sm", 0.5388, 0.9798, 0.7083], ["O", 0.2875, 0.3726, 0.7213], ["O", 0.1331, 0.5663, 0.6641], ["O", 0.7152, 0.4915, 0.9414], ["O", 0.5043, 0.0299, 0.9266], ["O", 0.5846, 0.7003, 0.9672], ["Nb", 0.0712, 0.8092, 0.5159], ["O", 0.5168, 0.5406, 0.8749], ["O", 0.8235, 0.3969, 0.6798], ["O", 0.7578, 0.5516, 0.8518], ["O", 0.7244, 0.1689, 0.8566], ["O", 0.1977, 0.7441, 0.5716], ["Sm", 0.6936, 0.0003, 0.8966], ["Sm", 0.0714, 0.3563, 0.9096], ["Nb", 0.5185, 0.834, 0.6195], ["O", 0.7109, 0.2958, 0.7365], ["O", 0.7099, 0.4863, 0.5905], ["O", 0.7293, 0.7707, 0.4822], ["O", 0.2464, 0.5843, 0.7403], ["O", 0.4237, 0.3516, 0.5833], ["O", 0.1118, 0.8837, 0.893], ["O", 0.037, 0.5632, 0.8934], ["O", 0.0957, 0.3103, 0.6819], ["O", 0.6864, 0.1034, 0.6786], ["O", 0.8214, 0.2652, 0.6135], ["O", 0.3486, 0.0534, 0.8684], ["Nb", 0.4111, 0.9859, 0.8116], ["O", 0.4196, 0.7317, 0.487], ["O", 0.8871, 0.311, 0.8834], ["Sm", 0.1713, 0.1383, 0.5244], ["O", 0.1643, 0.1932, 0.7589], ["O", 0.4179, 0.9593, 0.6377], ["O", 0.4294, 0.2681, 0.9623], ["O", 0.8931, 0.3784, 0.9792], ["O", 0.5759, 0.15, 0.6016], ["Nb", 0.446, 0.6752, 0.8469], ["O", 0.5701, 0.9519, 0.8342], ["Sm", 0.7515, 0.7244, 0.6962], ["O", 0.2754, 0.2532, 0.8998], ["Sm", 0.0478, 0.6779, 0.6151], ["O", 0.4055, 0.412, 0.4469], ["O", 0.6206, 0.8456, 0.6653], ["O", 0.3098, 0.2195, 0.6445], ["Sm", 0.7005, 0.3708, 0.8828], ["O", 0.4923, 0.7713, 0.8909], ["O", 0.6212, 0.7898, 0.7443], ["Nb", 0.144, 0.4646, 0.7067], ["O", 0.6084, 0.5899, 0.4472], ["O", 0.2282, 0.449, 0.9537], ["O", 0.6355, 0.1518, 0.987], ["O", 0.46, 0.6875, 0.6312], ["O", 0.0193, 0.4561, 0.7415], ["O", 0.5892, 0.3374, 0.6584], ["Sm", 0.5796, 0.8433, 0.5162], ["O", 0.6604, 0.5559, 0.6689], ["Nb", 0.9102, 0.1756, 0.848], ["Sm", 0.2531, 0.2134, 0.8282], ["O", 0.9666, 0.8323, 0.9674], ["O", 0.4466, 0.1415, 0.8004], ["O", 0.7795, 0.8269, 0.8856], ["O", 0.5427, 0.0054, 0.4809], ["O", 0.9704, 0.084, 0.7282], ["O", 0.3483, 0.82, 0.8336], ["O", 0.0964, 0.7123, 0.823], ["O", 0.0928, 0.1024, 0.4624], ["O", 0.8648, 0.6453, 0.6426], ["O", 0.0706, 0.2165, 0.8558], ["Nb", 0.668, 0.8628, 0.7914], ["O", 0.3456, 0.1124, 0.5603], ["O", 0.99, 0.0219, 0.8115], ["O", 0.2352, 0.3103, 0.4852], ["O", 0.0518, 0.5106, 0.4776], ["O", 0.0399, 0.2032, 0.9584], ["O", 0.2351, 0.5339, 0.5411], ["Sm", 0.9542, 0.8481, 0.851], ["O", 0.5134, 0.2698, 0.887], ["O", 0.1458, 0.9418, 0.5344], ["O", 0.2016, 0.7271, 0.4869], ["O", 0.3048, 0.6016, 0.8147], ["O", 0.1735, 0.0612, 0.6895], ["Nb", 0.4136, 0.2023, 0.6003], ["Sm", 0.0188, 0.0002, 0.9391], ["Nb", 0.8278, 0.4881, 0.6288], ["O", 0.9728, 0.7373, 0.5506], ["Sm", 0.3671, 0.4335, 0.9066], ["Nb", 0.1469, 0.4276, 0.5145], ["O", 0.4156, 0.9039, 0.7619]]}, "definitions": "The barrier for holes is the channel's valence edge less the insulator's, and that for electrons is the insulator's conduction edge less the channel's. By our own rule, the glass's valence edge passes over one filled level for every 20 anions, which in oxides usually puts it 0.2 to 0.7 eV under the highest, and with nitrogen can put it further. Its conduction edge passes over up to as many empty levels that are spread over fewer than ten atoms.", "run_times": ["r²SCAN and HSE06 on the channel's crystal in our DFT code (8 atoms): 44 s on 16 vCPUs (Intel Xeon).", "melt, quench and vibrations of the glass with PET-MAD, 6 runs (96 atoms): 1,449 to 2,962 s each on 4 vCPUs (AMD EPYC).", "r²SCAN relaxation of the glass in our DFT code, 6 runs (96 atoms): 382 to 1,274 s each on 16 vCPUs (Intel Xeon).", "levels of the glass in our DFT code, once with HSE06 and twice with dielectric-dependent PBE0, 6 runs (96 atoms): 202 to 766 s each on 16 vCPUs (AMD EPYC, Intel Xeon).", "melt and quench of the insulator on the channel with PET-MAD, 10 runs (224 atoms): 546 to 1,576 s each on 16 vCPUs (AMD EPYC, Intel Xeon).", "r²SCAN relaxation of the stack in our DFT code, 10 runs (224 atoms): 318 to 678 s each on 16 vCPUs (AMD EPYC, Intel Xeon)."]}